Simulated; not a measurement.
{"formula": "TlPaI6", "space_group": "C2/m", "property": "spin–orbit splittings at the band edges", "method": {"name": "r²SCAN with spin–orbit coupling", "program": "dft", "known_error": "In our tests on 11 semiconductors with no atom heavier than tellurium, r²SCAN's split-off energies were typically 5% under the measured ones (in Carrier and Wei, arXiv:cond-mat/0403409), while its gaps are usually too narrow, and its spin splittings have had only one test against measurement (Sakano et al., arXiv:1205.3005)."}, "notes": ["The bands, and so the gap, were made self-consistent with spin–orbit coupling, with no atom moved.", "The crystal has an inversion, which with time reversal keeps every level twofold, so no band's spins are split.", "Coordinates of k are in the reciprocal axes of the conventional cell.", "The remaining notes are on the crystal's structure and ground state.", "Few compounds of Pa have been made, so a missing competing phase is likelier than usual.", "Where empty 5f levels set the gap, that in r²SCAN+rVV10 can be far narrower than a hybrid functional's, and we haven't tested it against measurement.", "With spin–orbit coupling a gap in r²SCAN+rVV10 is usually too narrow, so it needn't be nearer the real one than the gap without."], "values": {"r²SCAN_gap_without_the_coupling_eV": 1.51, "r²SCAN_gap_with_the_coupling_eV": 1.32, "valence_top_at": "near k = (0, 0.33, 0.5)", "conduction_bottom_at": "Γ", "valence_spin_splitting_meV": 0, "valence_spin_splitting_coefficient_α_eV_Å": 0, "conduction_spin_splitting_meV": 0, "conduction_spin_splitting_coefficient_α_eV_Å": 0}, "structure": {"cell": {"a": 8.142, "b": 12.354, "c": 7.605, "beta": 106.33}, "sites": [["Tl", "2a", 0, 0, 0], ["Pa", "2d", 0, 0.5, 0.5], ["I", "4i", 0.2391, 0, 0.6973], ["I", "8j", 0.1906, 0.3299, 0.7459]], "relaxed_in": "r²SCAN+rVV10", "starting_structure": "a calculated one from the Alexandria database"}, "ground_state": {"method": "r²SCAN+rVV10", "program": "dft", "energy_above_hull_meV_per_atom": 0, "magnetic_order": "none"}, "notes_on_the_results": {"notes": ["Without the coupling, the conduction edge at the zone-boundary point k = (0.5, 0.5, −0.5) has three levels within 211 meV. With it, the second pair of levels there lies 221 meV higher than the first, and the third 307 meV higher. The closest fit to one threefold level has a split-off energy of 183 meV. That doesn't count as a value, since they may be unrelated f levels of Pa.", "Without the coupling, the valence edge isn't a threefold level that lies clear of the other bands, so it gets no split-off energy."]}, "run_times": {"this_property": ["r²SCAN single point, 2 runs (8 atoms): 6 s (3×3×3 k-mesh) and 17 s (5×5×5 k-mesh) on 4 vCPUs (AMD EPYC).", "r²SCAN single point with band energies (8 atoms, 3×3×3 k-mesh, bands at 78 k-points): 10 s on 16 vCPUs (Intel Xeon).", "r²SCAN single point with band energies (8 atoms, 3×3×3 k-mesh, bands at 40 k-points): 26 s on 4 vCPUs (Intel Xeon).", "r²SCAN+SOC single point with band energies (8 atoms, 3×3×3 k-mesh, with a search for the band edges over many further k-points): 12 s on 16 vCPUs (AMD EPYC).", "Together these used 9.1 vCPU-minutes."]}}